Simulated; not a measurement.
{"material": "amorphous Si₇₅La₂₅ oxynitride with 67% N", "nominal_atomic_percent": {"La": 10.4, "N": 39.14, "O": 19.28, "Si": 31.19}, "how_its_cells_were_made": "The learned potential PET-MAD-S 1.6 cooled 6 melts of about 100 atoms (starting temperature 3600 to 4100 K) at 79 to 89 K/ps, with its pressure corrected to DFT's, to 45% of their starting temperature, and then to 300 K in a few ps. VASP, in r²SCAN+rVV10 without spin, then relaxed each glass's atoms and volume at 0 K. Springs kept the hot anions from pairing. So fast a quench leaves more disorder than a real glass has, and the composition may really crystallise or unmix.", "cell": "Number 6 of 6. One cell's values scatter about the glass's.", "atoms_in_the_cell": {"La": 11, "N": 39, "O": 20, "Si": 31}, "structure": {"method": "A learned potential's quench, last relaxed in r²SCAN+rVV10 by our DFT code.", "cubic_cell_side_angstrom": 11.01, "positions_angstrom": {"La": [[8.79, 0.65, 7.76], [2.62, 3.6, 6.28], [7.37, 9.84, 4.04], [6.66, 7.51, 8.87], [5.3, 6.79, 5.83], [8.9, 4.31, 8.37], [10.12, 1.63, 4.0], [0.62, 6.64, 8.84], [4.77, 5.1, 1.84], [7.25, 3.4, 5.27], [1.77, 10.6, 6.85]], "N": [[5.37, 2.91, 9.48], [2.25, 9.02, 5.03], [0.17, 0.15, 8.9], [8.86, 10.37, 10.65], [5.03, 2.52, 6.41], [7.93, 7.8, 3.04], [7.54, 5.72, 1.63], [9.15, 8.48, 8.53], [10.93, 8.94, 10.59], [5.5, 7.82, 1.56], [3.17, 7.17, 3.03], [7.38, 5.95, 6.83], [2.66, 9.3, 0.12], [9.93, 5.51, 10.71], [0.6, 8.12, 7.0], [10.63, 0.73, 0.72], [6.17, 1.43, 3.92], [3.75, 9.89, 2.63], [4.62, 5.56, 10.55], [2.77, 4.54, 3.41], [2.95, 7.34, 9.02], [5.79, 0.42, 8.26], [8.08, 7.65, 0.01], [4.57, 0.52, 10.95], [7.28, 5.2, 9.87], [0.94, 7.03, 1.13], [1.12, 9.11, 2.42], [2.44, 0.76, 1.53], [1.34, 2.29, 10.32], [2.41, 4.62, 8.9], [0.82, 6.73, 4.19], [0.43, 3.94, 4.72], [3.28, 10.25, 8.61], [2.75, 6.28, 5.86], [10.91, 4.92, 2.45], [1.08, 2.44, 2.45], [9.0, 5.62, 4.5], [3.35, 1.96, 4.35], [5.75, 2.85, 1.42]], "O": [[3.5, 3.22, 0.29], [1.45, 4.67, 0.38], [10.1, 5.78, 6.99], [7.59, 0.99, 1.34], [5.61, 8.79, 7.13], [7.26, 10.57, 6.25], [5.36, 8.43, 4.22], [5.05, 9.14, 9.86], [7.32, 2.65, 7.73], [9.17, 10.69, 2.73], [10.2, 2.53, 8.64], [4.68, 10.95, 5.74], [9.06, 7.99, 5.87], [8.17, 2.82, 3.1], [5.0, 5.44, 8.17], [6.37, 5.51, 3.99], [9.08, 2.07, 5.85], [10.15, 10.28, 6.41], [1.47, 0.25, 3.98], [1.55, 1.97, 7.53]], "Si": [[3.36, 8.85, 9.59], [9.2, 8.72, 10.23], [5.76, 2.17, 7.95], [4.82, 1.45, 4.99], [8.83, 6.37, 6.1], [10.63, 5.33, 4.11], [5.7, 4.64, 9.61], [3.49, 10.57, 1.02], [10.0, 8.76, 7.0], [2.2, 9.81, 3.56], [5.76, 10.38, 6.84], [4.52, 8.34, 2.82], [2.59, 6.0, 4.18], [1.57, 7.64, 5.68], [7.14, 7.55, 1.54], [8.99, 0.19, 1.19], [0.6, 1.78, 8.86], [6.85, 2.05, 2.43], [1.2, 3.95, 3.15], [2.35, 1.42, 3.13], [4.87, 2.27, 0.09], [3.63, 5.82, 9.19], [7.79, 6.12, 3.32], [4.71, 10.76, 9.41], [10.61, 10.66, 10.36], [1.08, 1.61, 0.89], [0.15, 5.52, 0.89], [2.25, 3.72, 10.35], [1.42, 7.46, 2.7], [8.3, 5.82, 0.1], [1.15, 8.69, 0.72]]}}, "density": {"method": "The volume that VASP's r²SCAN+rVV10 gave after the learned potential's quench.", "known_error": "It was 4% from the measured density (root mean square) in 45 oxide glasses and dense films.", "g_per_cm3": 4.06}, "thermal_conductivity": {"method": "Calculated by the harmonic theory of Allen and Feldman, in r²SCAN+rVV10 without spin, by our plane-wave PAW DFT code. That relaxed the cell's atoms again at its volume, to 0.003 eV/Å, and found its force constants by perturbation theory, at 500 eV and Γ. They were interpolated to 4×4×4 wavevectors, with the long-ranged forces of the Born charges. A mode's diffusivity sums its couplings to the others by the heat flux, and we gave that sum's delta function a Gaussian's standard deviation of 1.5 meV, which is four spacings of the lower half of the modes. The modes have Bose–Einstein statistics, and the structure is frozen at every temperature. Anharmonicity, the long free paths of sound waves, any electrons' heat and a film's interfaces are left out.", "known_error": "It usually reads low, and it failed its check on films. For about 55 bulk oxide glasses at room temperature, it gave a median 0.8 of the measured value, and 0.65 to 1.1 for eight in ten. About a quarter of those were measured as diffusivities, which we multiplied by our own heat capacities. For 19 oxide and nitride films the median was 0.8 too, but that range was 0.5 to 1.6, and it predicted the changes between one laboratory's films no better than assuming none. In–Zn and In–Ga–Zn oxides read 0.45 to 0.75, and no oxide of Hf or Zr could be checked. Other temperatures are nearly unchecked, and the cold values can be much lower still, as Si₃N₄'s was at 100 K.", "at_300_k_w_per_m_k": 0.797, "along_x_y_and_z_at_300_k_w_per_m_k": [0.737, 0.885, 0.769], "by_temperature_w_per_m_k": {"100 K": 0.336, "150 K": 0.502, "200 K": 0.629, "250 K": 0.725, "300 K": 0.797, "400 K": 0.895, "500 K": 0.954, "600 K": 0.992}}, "dielectric_response": {"method": "Perturbation theory in r²SCAN+rVV10 by our DFT code, on a shifted 2×2×2 mesh, with the ions' part from the harmonic modes at Γ. One soft mode can dominate that part in a cell.", "known_error": "These weren't themselves checked against measurements. In 356 oxide cells both constants were a median 2% above those of a method in VASP, whose static constant erred by about 25% against measured oxides. That one was 1.6 to 1.8 times too high for five of nine films with much La or Zr, and only 0.4 to 0.6 of the four highest measured constants, those of Nb₂O₅, SrTa₂O₆, LaLuO₃ and a bismuth borate.", "electronic_dielectric_constant": 4.01, "static_dielectric_constant": 12.4, "mean_born_charges_e": {"La": 4.02, "N": -2.49, "O": -2.22, "Si": 3.13}}, "run_times": ["r²SCAN+rVV10 relaxation, perturbation theory with a field and Allen–Feldman sums in our DFT code (101 atoms): 435 s on 16 vCPUs (AMD EPYC)."]}